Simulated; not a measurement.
{"series": "TiF4* + H* → TiF3* + HF* on γ-TiAl(110)", "what_changes": "the layer that covers the face", "about": "These values are gathered from the members' own records, and the series may have further members that aren't given here. A pair of members is compared in the methods that have both. The methods disagree on it if two put it in opposite orders, each by more than any stated margin, and it's otherwise too close to tell if one is within that margin. Signs are counted likewise. A percentage is null where the mean size is within the margin. Agreement between methods doesn't show that they're right.", "quantities": [{"quantity": "the top above the reactants, in eV", "methods_and_checks": ["Plane-wave PAW DFT. rev-vdW-DF2 made the structures and vibrations, from starts that learned potentials proposed, and r²SCAN+rVV10, optB88-vdW and RPBE are single points on those structures. optB88-vdW is close kin to rev-vdW-DF2, so their agreement shows little. RPBE has no dispersion, so it binds large fragments too weakly, to the slab and to each other. A star marks what is adsorbed. Energies are electronic, with no zero-point energy unless they say so. PET-MAD ran with D3 dispersion. A covered cell keeps its whole layer, and no barrier to getting through that is counted. Against 15 barriers of small molecules on Ru, Rh, Ir and NiAl, derived from measurements (three are those of functionals that match molecular beams, one of them RPBE), the mean absolute error was 0.41 eV (46% of the mean size) in rev-vdW-DF2, 0.50 (55%) in r²SCAN+rVV10, 0.35 (39%) in optB88-vdW and 0.16 (18%) in RPBE. On average rev-vdW-DF2 put the 7 from the gas 0.56 eV (77%) too low, the 5 splittings on the surface 0.29 eV (31%) too low and the 3 recombinations 0.28 eV (22%) too high. In rev-vdW-DF2, 29 differences between them of over 0.2 eV (0.87 on average) were 58% off, and 86% had the right sign. So rev-vdW-DF2 missed our pass mark (0.2 eV and 25%, with differences under 50% off and 85% right in sign). RPBE met it. Trends between faces are barely tested. No measured case had a halogen, a precursor or a large ligand, or was on Mo or a silicide. That check is of clean faces. Among spectators only two values were checked, water's binding among O on Ru and CO's barrier to burning among O on Rh (with 0.44 of a layer, against the measured 0.5), and the mean absolute error was 0.18 eV (20% of the mean size) in rev-vdW-DF2, 0.33 (37%) in r²SCAN+rVV10, 0.18 (21%) in optB88-vdW and 0.27 (30%) in RPBE. These are too few for a pass."], "members": [{"member": "none", "rev-vdW-DF2": 2.65, "r²SCAN+rVV10": 2.86, "optB88-vdW": 2.75, "RPBE": 2.49}, {"member": "H*, 12 in the cell, or 8.8 a nm²", "note": "On the lowest proposed path DFT couldn't converge this step's saddle, so the barrier is only an estimate, which may be too high or too low. Its own record lists doubts.", "rev-vdW-DF2": 2.34, "r²SCAN+rVV10": 2.48, "optB88-vdW": 2.44, "RPBE": 2.41}], "agreement": {"margin": 0.05, "all methods but RPBE": {"on_each_member's_sign": {"agree": 2, "disagree": 0}, "on_each_pair's_order": {"agree": 1, "disagree": 0}}, "all methods": {"on_each_member's_sign": {"agree": 2, "disagree": 0}, "on_each_pair's_order": {"agree": 1, "disagree": 0}}, "r²SCAN+rVV10 against rev-vdW-DF2": {"on_each_member's_sign": {"agree": 2, "disagree": 0}, "on_each_pair's_order": {"agree": 1, "disagree": 0}, "mean_difference": 0.175, "mean_absolute_difference_as_percent_of_the_mean_size": 7.0, "mean_absolute_difference_in_changes_between_members_as_percent_of_their_mean_size": 22.6}, "optB88-vdW against rev-vdW-DF2": {"on_each_member's_sign": {"agree": 2, "disagree": 0}, "on_each_pair's_order": {"agree": 1, "disagree": 0}, "mean_difference": 0.1, "mean_absolute_difference_as_percent_of_the_mean_size": 4.0, "mean_absolute_difference_in_changes_between_members_as_percent_of_their_mean_size": 0.0}, "RPBE against rev-vdW-DF2": {"on_each_member's_sign": {"agree": 2, "disagree": 0}, "on_each_pair's_order": {"agree": 1, "disagree": 0}, "mean_difference": -0.045, "mean_absolute_difference_as_percent_of_the_mean_size": 4.6, "mean_absolute_difference_in_changes_between_members_as_percent_of_their_mean_size": 74.2}}}]}